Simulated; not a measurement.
{"formula": "Sb2Te3", "space_group": "C2/m", "property": "orbital make-up of the electronic states", "method": {"name": "r²SCAN+rVV10, with Löwdin's projections of the states", "program": "our DFT code", "known_error": "In our tests on 61 crystals, our DFT code and VASP agreed within 0.05 eV on a centre and 1 point on a share nine times in ten, but another choice of orbitals often changes a share by 10 to 60% of itself, and typically moves a centre by 0.1 eV, or by 0.3 for an early metal's d and 0.7 for a metal's p."}, "notes": ["Our DFT code projects the states on free atoms' orbitals, made orthogonal by Löwdin's method, and our own script averages over energy, so counts and shares are approximate.", "A shell's centre is the mean energy of the middle 80% of its filled states, over all its element's atoms, and its marks are the means around their 10% and 90% points. Its count includes its share of the bonds, so a formally empty shell has one too.", "Energies are from the valence-band top, and states are counted down to −17 eV. A shell may have gaps between its marks, so its centre is a mean and needn't be a level. Weight in a distant band can pull a mark far out, and the centre too.", "The shares of the highest filled and the lowest empty state are means over any states that are degenerate with them. Those within 0.3 eV can differ, since a flatter band nearby can outweigh that state.", "The rest of the states lies in shells that aren't named, such as most elements' outer s, or in no orbital, as between the atoms.", "These states are calculated without spin–orbit coupling, which would split Sb 5p and Te 5p, and could mix or swap the make-up of the band edges.", "The remaining notes are on the crystal's structure and ground state.", "A crystal with this formula and space group has been made, but this one began from another, predicted structure, and needn't have the same arrangement of atoms.", "The ground state's two gaps alone don't show whether spin–orbit coupling has inverted the bands.", "Without spin–orbit coupling, a narrow gap in r²SCAN+rVV10 of a compound of Sb, Te, Hg or Tl can be too wide as well as too narrow.", "With spin–orbit coupling a gap in r²SCAN+rVV10 is usually too narrow, unless the bands are inverted, so it needn't be nearer the real one than the gap without."], "structure": {"cell": {"a": 15.027, "b": 4.264, "c": 10.442, "beta": 95.76}, "sites": [["Sb", "4i", 0.1138, 0, 0.4514], ["Sb", "4i", 0.3021, 0, 0.8606], ["Te", "4i", 0.1225, 0, 0.9608], ["Te", "4i", 0.2798, 0, 0.3412], ["Te", "4i", 0.4718, 0, 0.7117]], "relaxed_in": "r²SCAN+rVV10", "starting_structure": "a calculated one from the Alexandria database"}, "values": {"filled_shells": {"Sb 5s": {"electrons_per_atom": 1.9, "centre_eV": -8.93, "lower_mark_eV": -12.5, "upper_mark_eV": -2.2}, "Sb 5p": {"electrons_per_atom": 2.8, "centre_eV": null, "lower_mark_eV": null, "upper_mark_eV": -1.7}, "Te 5s": {"electrons_per_atom": 1.9, "centre_eV": -11.07, "lower_mark_eV": -12.6, "upper_mark_eV": -6.8}, "Te 5p": {"electrons_per_atom": 4.2, "centre_eV": -2.58, "lower_mark_eV": -5.8, "upper_mark_eV": -0.7}}, "shares_within_0.3_eV_of_the_valence_band_top_percent": {"Te 5p": 76, "Sb 5s": 14, "Sb 5p": 6, "Te 5s": 1, "the rest": 2}, "shares_within_0.3_eV_of_the_conduction_band_bottom_percent": {"Sb 5p": 50, "Te 5p": 37, "Te 5s": 5, "Sb 5s": 5, "the rest": 4}, "shares_of_the_highest_filled_state_percent": {"Te 5p": 78, "Sb 5s": 16, "Sb 5p": 3, "the rest": 3}, "shares_of_the_lowest_empty_state_percent": {"Sb 5p": 47, "Te 5p": 41, "Sb 5s": 6, "Te 5s": 3, "the rest": 4}}, "ground_state": {"method": "r²SCAN+rVV10", "program": "our DFT code", "energy_above_hull_meV_per_atom": 0, "magnetic_order": "none"}, "notes_on_the_results": {"notes": ["Part of Sb 5p lies far down, among the s bands, which pull its lower mark down to −9.2 eV, and can pull its centre too, which comes out at −3.78 eV, so neither is given as a value."]}, "run_times": {"this_property": ["Our DFT code, r²SCAN+rVV10 single point with density of states (10 atoms, 147 k-points, 1,176-point k-mesh for the density of states): 51 s on 16 vCPUs (AMD EPYC)."]}}